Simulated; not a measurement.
{"formula": "Ba2LaRh4Sb3", "space_group": "P-4m2", "property": "plasma frequency and Fermi velocity", "method": {"name": "r²SCAN", "program": "The DFT code and BoltzTraP2 26.3.1", "known_error": "In our tests on 28 metals, its plasma frequencies missed the measured ones by 13% in the median and were mostly too high, most of all in the magnets Fe and FeSn, at 1.7 and 2.6 times the measured."}, "notes": ["BoltzTraP2 interpolated the bands from 228 irreducible k-points. The sums over the Fermi surface are at 300 K, without spin–orbit coupling. The plasma frequency is Drude's, unscreened. All electrons are taken to have one mean free path λ, which isn't calculated. Correlations that make electrons heavier are left out.", "These are the figures of the magnetic order that is given, and can change much with that order.", "The remaining notes are on the crystal's structure and ground state.", "The magnetic orders were compared without spin–orbit coupling, which is strong on Rh, and can change which is lowest."], "caution": "The crystal's structure or ground state is in some doubt; see the notes after the results.", "values": {"plasma_frequency_eV": 2.55, "rms_fermi_velocity_1e5_m_per_s": 3.41, "resistivity_times_mean_free_path_1e-16_ohm_m2": 28.8, "lowest_plasma_frequency_eV": 1.64, "highest_plasma_frequency_eV": 2.9, "resistivity_times_mean_free_path_along_best_axis_1e-16_ohm_m2": 22.4, "resistivity_times_mean_free_path_along_worst_axis_1e-16_ohm_m2": 66.9, "spin_polarisation_of_current_percent": 34}, "structure": {"cell": {"a": 4.675, "c": 11.048}, "sites": [["Ba", "2g", 0, 0.5, 0.264], ["La", "1a", 0, 0, 0], ["Rh", "1c", 0.5, 0.5, 0.5], ["Rh", "1d", 0, 0, 0.5], ["Rh", "2g", 0, 0.5, 0.8621], ["Sb", "1b", 0.5, 0.5, 0], ["Sb", "2g", 0, 0.5, 0.6206]], "relaxed_in": "r²SCAN", "starting_structure": "a calculated one from the Alexandria database"}, "ground_state": {"method": "r²SCAN", "program": "dft", "energy_above_hull_meV_per_atom": 54, "magnetic_order": "ferromagnetic", "kind_of_order_is_decided_in_this_method": false}, "notes_on_the_results": {"notes": ["The plasma frequency is 2.90 eV in the ab plane and 1.64 along c, with a root mean square of 2.55.", "The resistivity times λ is 22.4 × 10⁻¹⁶ Ω m² in the ab plane and 66.9 along c, with a harmonic mean of 28.8.", "The mean plasma frequency is 2.09 eV for the majority spin and 1.46 eV for the minority spin, which add in squares. In these sums the two spins have 0.28 and 0.24 states per eV and atom, with root-mean-square velocities of 3.82 and 2.86 × 10⁵ m/s. With one relaxation time, the current's spin polarisation is 34%, in favour of the majority spin.", "The remaining notes are on the crystal's structure and ground state.", "The magnetic order is undecided, since the lowest states are too close to rank with confidence. DFT often gives a metal weak moments that the real one lacks, so this one's may not be real."]}, "run_times": {"this_property": ["r²SCAN single point with band energies, 5 runs (10 atoms, 512 k-points, spin-polarised): from 35 s (bands at 40 k-points) to 96 s (bands at 320 k-points) on 16 vCPUs (AMD EPYC), summing to 4.7 min.", "BoltzTraP2, band interpolation and Boltzmann transport, 3 runs (10 atoms, 15 bands): from 4 s (40 irreducible k-points) to 7 s (228 irreducible k-points) on 4 vCPUs, summing to 15 s.", "Together these used 77 vCPU-minutes."]}}